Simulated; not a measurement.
{"formula": "Zr3Rh", "space_group": "P4/mmm", "property": "orbital make-up of the electronic states", "method": {"name": "r²SCAN, with Löwdin's projections of the states", "program": "our DFT code", "known_error": "In our tests on 61 crystals, our DFT code and VASP agreed within 0.05 eV on a centre and 1 point on a share nine times in ten, but another choice of orbitals often changes a share by 10 to 60% of itself, and typically moves a centre by 0.1 eV, or by 0.3 for an early metal's d and 0.7 for a metal's p."}, "notes": ["Our DFT code projects the states on free atoms' orbitals, made orthogonal by Löwdin's method, and our own script averages over energy, so counts and shares are approximate.", "A shell's centre is the mean energy of the middle 80% of its filled states, over all its element's atoms, and its marks are the means around their 10% and 90% points. Its count includes its share of the bonds, so a formally empty shell has one too.", "Energies are from the Fermi level, and states are counted down to −12 eV, or −17 for Zr 4d. A shell may have gaps between its marks, so its centre is a mean and needn't be a level. Weight in a distant band can pull a mark far out, and the centre too.", "Densities of states are of both spins, and are converged to about 5%, except beside narrow peaks and in dips. Those at the Fermi level are averaged over about 0.1 eV, so beside a steep edge they take in its tail.", "The rest of the states lies in shells that aren't named, such as most elements' outer s, or in no orbital, as between the atoms. Most metals' empty p shells aren't projected on, so their neighbours' counts and shares take in part of that weight."], "structure": {"cell": {"a": 3.316, "c": 7.366}, "sites": [["Zr", "1a", 0, 0, 0], ["Zr", "2h", 0.5, 0.5, 0.282], ["Rh", "1b", 0, 0, 0.5]], "relaxed_in": "r²SCAN", "starting_structure": "a calculated one from the Alexandria database"}, "values": {"filled_shells": {"Zr 4d": {"electrons_per_atom": 3.0, "centre_eV": -1.64, "lower_mark_eV": -3.7, "upper_mark_eV": -0.3}, "Rh 4d": {"electrons_per_atom": 8.3, "centre_eV": -3.0, "lower_mark_eV": -4.0, "upper_mark_eV": -1.3}}, "states_at_the_fermi_level_per_eV_per_atom": 0.96, "mean_states_per_eV_per_atom_in_ranges_from_the_fermi_level": {"−1.5 to 0 eV": 1.1, "−0.3 to 0 eV": 1.04, "0 to 0.3 eV": 0.85, "0 to 1.5 eV": 1.03}, "shares_at_the_fermi_level_percent": {"Zr 4d": 68, "Rh 4d": 17, "the rest": 15}, "states_at_the_fermi_level_per_eV_per_atom_of_its_element": {"Zr 4d": 0.86, "Rh 4d": 0.66}}, "ground_state": {"method": "r²SCAN", "program": "our DFT code", "energy_above_hull_meV_per_atom": 21, "magnetic_order": "none"}, "notes_on_the_results": {"notes": ["Within 1.5 eV of the Fermi level the density of states, per eV and atom and averaged over about 0.1 eV, is highest (2.01) at +1.40 eV. Within 1.5 eV of the Fermi level it is lowest (0.65) at the lower end of that range.", "The remaining notes are on the crystal's structure and ground state.", "The crystal lies 21 meV per atom above another structure of this formula, one built by analogy in space group Cmcm."]}, "run_times": {"this_property": ["Our DFT code, r²SCAN single point with density of states (4 atoms, 605 k-points, 3,600-point k-mesh for the density of states): 24 s on 4 vCPUs (Intel Xeon)."]}}